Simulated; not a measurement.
{"title": "On fluorinated α-Al₂O₃(0001), with 10.2 F per nm², one Al atom takes 3 acnac in exchange for the surface's halide", "sort": "ligand exchange", "process": "A model of a step in thermal atomic layer etching. Materials and reagents are varied systematically, so this pair needn't be a known or workable etch.", "surface": "fluorinated α-Al₂O₃(0001), with 10.2 F per nm². The reacting atom is one of the top Al atoms, chosen for its bonds to F. As prepared it has 2 O and 2 F as neighbours, of which 1 F is terminal. But the starting surface here is a rebuilt form that a search found, 0.97 eV below the prepared one in r²SCAN+rVV10, in which the Al atom has moved 5.5 Å and has 3 F and 3 O as neighbours.", "notation": "Each energy is that of its equation's right side less the left, so it's negative where energy is released. What isn't in square brackets is a gas. acnac is 4-iminopent-2-en-2-olate.", "series": [{"series": "On fluorides and fluorinated surfaces, a metal atom takes 3 acnac in exchange for the surface's halide", "what_changes": "the surface", "here": "fluorinated α-Al₂O₃(0001), with 10.2 F per nm²"}, {"series": "On fluorinated α-Al₂O₃(0001), with 10.2 F per nm², one Al atom takes 3 of an anionic ligand in exchange for the surface's halide", "what_changes": "the ligand", "here": "acnac"}, {"series": "On fluorinated α-Al₂O₃(0001), with 10.2 F per nm², one Al atom takes one acnac after another", "what_changes": "their number", "here": 3}, {"series": "On fluorides and fluorinated surfaces, a metal atom takes as many acnac as its valence", "what_changes": "the surface", "here": "fluorinated α-Al₂O₃(0001), with 10.2 F per nm²"}], "method": {"slab": "The slab was cut from the bulk crystal, with 4 Al–O₃–Al layers, of which the lowest is held. Some of the top layer's O were each exchanged for two F, at places that were sought with the learned potential PET-MAD and ranked in r²SCAN+rVV10. Its back has the same ending, which is held too. For this record DFT relaxed all but the 42 held atoms of the slab's 154 (Al₅₆O₇₀F₂₈), in a periodic cell of 12.58 by 12.58 Å at 120° (1.37 nm²) that is 30 Å high.", "dft": "Plane-wave PAW DFT in our DFT code, with a cutoff of 570 eV (around which the plane waves fade out), the Γ point alone, Gaussian smearing of 0.02 eV and a dipole correction. Each gas is one molecule in a box, at the same cutoff. Structures were converged on r²SCAN+rVV10's own forces, to 0.03 eV/Å unless a doubt says otherwise, by our optimiser, in which a learned potential only chooses the next point. Each energy is then a single point with a search for lower electronic states, magnetic ones included. The values in HSE06-D3(BJ), rev-vdW-DF2, RPBE and ωB97M-V are such single points on r²SCAN+rVV10's structures, and not those methods' own minima or saddles. RPBE has no dispersion term, so can put a state that dispersion binds, as it does a large adsorbed molecule, far too high.", "search": "Each changed surface was searched with the potential PET-MAD-S 1.6, learned from r²SCAN without spin, with D3(BJ) added, in 480 to 672 relaxations from random starts, short hot dynamics, ligands placed anew and hops of anions. Only forms in which every ligand is whole and bonded to the reacting atom, and no other metal atom has moved by over 1.6 Å, were counted. Those counts include a deeper search, from new starts and with more moves of anions, for the starting surface, the surface with 2 acnac on its Al atom and 2 F fewer, the surface with 3 acnac on its Al atom and 3 F fewer and the surface without its Al atom and 3 F. The prepared surface stays the start unless DFT puts another form over 0.1 eV lower. A further search began from a form of the state before that DFT had relaxed. The vacancy was also searched without the limit on moves, which found nothing over 0.1 eV below the given form. More starts were then made from these states' forms and their relatives' (with other ligands, or more or fewer, on this slab or a like one), and most were first relaxed and ranked with a second learned potential. Such a start led DFT to the given form of [the starting surface] and [the surface without its Al atom and 3 F]. This record's counts and times leave out that ranking, and the starts that weren't kept. Molecules' shapes and spins were searched with the learned potential OrbMol-v2. DFT relaxed the lowest one or few of each, and its own lowest is given. A lower form may exist."}, "known_errors": ["This sort missed our check against the temperatures at which chlorosilanes and TiCl₄ begin to etch fluoride powders, which tests only an order. Over 17 cases, the energy of an atom's whole removal from one flat face in r²SCAN+rVV10 put 28 of 38 like pairs (74%) in the measured order, where the mark was 75% and chance gives 50%. Those cases rest on seven slabs, and no other ligand or sort of surface was tested.", "A search with twice the effort and another seed led DFT to a form of one of the changed surfaces over 0.1 eV lower in 11 of 46 repeated cases (by up to 1.33 eV). Those repeats were made without any deeper search. On halides, slabs with 1.5 to 2.1 times the atoms changed 12 cases' energies by 0.076 eV on average (2.1% of their mean size), and by at most 0.22. VASP, on the same structures and where it found the same total moments, changed 26 cases' energies by 0.035 eV on average (1.3% of their mean size), and by at most 0.18. A finer k-mesh changed 24 cases' energies by 0.007 eV on average (0.2% of their mean size), and by at most 0.08.", "With two or more ligands on the atom, one search alone can miss a far lower form. ", "Molecules and crystals passed our check of the changes between like cases, against measured or tabulated enthalpies, which include the vibrations that these energies lack. r²SCAN+rVV10's mean errors, with their shares of the enthalpies' mean size, were 0.17 eV (5%) for 19 sublimations of halides, 0.10 eV (9%) for 13 gaseous dimers and adducts, 0.31 eV (33%) for 9 gas reactions that each exchange two to four F for Cl (half of it from InF₃ alone) and 0.33 eV (35%) for 4 reactions that form gaseous acetylacetonates. In the first two groups its values mostly lie above the enthalpies. On r²SCAN+rVV10's structures the four shares were 4, 8, 50 and 52% in HSE06-D3(BJ); 11, 10, 39 and 46% in rev-vdW-DF2; 43, 42, 41 and 53% in RPBE; 4, 5, 35 and 24% in ωB97M-V.", "Energies are electronic ones, extrapolated to no smearing, with no zero-point, thermal or entropy terms and no spin–orbit coupling. They hold for this slab and coverage, and the slab's size wasn't varied for this case.", "These are differences between minima. No barrier was calculated, nor any decomposition of the ligands, and each gas is the one written molecule, though some would condense or form larger ones."], "doubts": ["Some of these results are doubtful; see the notes after them."], "values": [{"quantity": "energy to take up the last ligand from its acid", "definition": "[the surface with 2 acnac on its Al atom and 2 F fewer] + Hacnac → [the surface with 3 acnac on its Al atom and 3 F fewer] + HF", "eV": {"r²SCAN+rVV10": 0.15, "HSE06-D3(BJ)": 0.13, "rev-vdW-DF2": 0.27, "RPBE": 2.05, "ωB97M-V": -0.13}, "agreement": "The 4 methods with dispersion disagree on the sign, and span 0.40 eV, at least twice the size of r²SCAN+rVV10's value. RPBE, without dispersion, has the same sign as r²SCAN+rVV10."}, {"quantity": "energy for the atom to leave with its ligands", "definition": "[the surface with 3 acnac on its Al atom and 3 F fewer] → [the surface without its Al atom and 3 F] + Al(acnac)₃", "eV": {"r²SCAN+rVV10": 6.02, "HSE06-D3(BJ)": 6.11, "rev-vdW-DF2": 5.36, "RPBE": 1.68, "ωB97M-V": 6.3}, "agreement": "The 4 methods with dispersion agree on the sign, and span 0.94 eV, or 16% of r²SCAN+rVV10's value. RPBE, without dispersion, has the same sign as r²SCAN+rVV10."}, {"quantity": "energy for the atom to leave as its plain halide", "definition": "[the starting surface] → [the surface without its Al atom and 3 F] + AlF₃", "eV": {"r²SCAN+rVV10": 4.46, "HSE06-D3(BJ)": 4.29, "rev-vdW-DF2": 3.89, "RPBE": 2.86, "ωB97M-V": 4.3}, "agreement": "The 4 methods with dispersion agree on the sign, and span 0.57 eV, or 13% of r²SCAN+rVV10's value. RPBE, without dispersion, has the same sign as r²SCAN+rVV10."}, {"quantity": "energy of the whole removal from this site", "definition": "[the starting surface] + 3 Hacnac → [the surface without its Al atom and 3 F] + Al(acnac)₃ + 3 HF", "eV": {"r²SCAN+rVV10": 4.03, "HSE06-D3(BJ)": 3.84, "rev-vdW-DF2": 3.69, "RPBE": 3.43, "ωB97M-V": 3.8}, "agreement": "The 4 methods with dispersion agree on the sign, and span 0.34 eV, or 8% of r²SCAN+rVV10's value. RPBE, without dispersion, has the same sign as r²SCAN+rVV10."}], "notes": ["With 2 acnac, 1 of the surface's own F has gone to a new site, and that state's energy includes this, on which the methods can differ much.", "In the search for the surface with 3 acnac on its Al atom and 3 F fewer, the learned potential met a form 0.45 eV below its own lowest, in which a ligand was no longer bonded to the reacting atom, and which DFT didn't calculate. That form was passed over, so the state may be metastable.", "With 3 acnac, 1 of the surface's own F has gone to a new site, and that state's energy includes this, on which the methods can differ much."], "states": {"about": "All of these are r²SCAN+rVV10's, unless a key names another method. An atom's number is its place in the cell, and a bonded neighbour is any atom within about 1.3 times the sum of the covalent radii. A slab's gap and edges are those of the whole thin slab at its k-points, surface states and underside included, so they aren't the material's own. Where a molecule has no bound empty level, its LUMO is a state of its box. The dipole is the whole cell's, and is positive where its positive end is on top. Numbers differ from state to state. Positions are those of the reacting atom, its ligands and their bonded neighbours, or of the atoms around a vacancy, with the vacuum along +z.", "each": [{"state": "the starting surface", "formula": "Al₅₆O₇₀F₂₈", "other_starts_relaxed_by_dft_lie_higher_by_eV": [0.2, 0.27, 0.4, 0.97], "bonded_neighbours_Å": {"Al144": "F136 1.73, F149 1.85, F150 1.91, O127 1.89, O125 1.92, O121 1.93"}, "bonds_that_tie_it_to_the_surface_Å": {"Al144": [1.73, 1.85, 1.89, 1.91, 1.92, 1.93]}, "bader_charges_e": {"Al144": 2.62}, "gap_eV": {"r²SCAN+rVV10": 5.84, "HSE06-D3(BJ)": 6.89}, "band_edges_from_the_vacuum_eV": {"r²SCAN+rVV10": {"highest_filled": -8.89, "lowest_empty": -3.05}, "HSE06-D3(BJ)": {"highest_filled": -9.8, "lowest_empty": -2.9}}, "dipole_e_Å": 0.89, "positions_Å": "O121 10.51 3.51 14.92; O125 9.64 1.13 14.73; O127 12.09 1.51 14.76; F136 9.49 2.67 16.96; Al144 10.77 1.96 16.04; F149 10.54 0.27 16.77; F150 12.40 2.51 16.88"}, {"state": "the surface with 2 acnac on its Al atom and 2 F fewer", "formula": "Al₅₆C₁₀H₁₆N₂O₇₂F₂₆", "other_starts_relaxed_by_dft_lie_higher_by_eV": [0.21, 0.34, 0.36, 2.47, 2.48, 2.55, 2.61], "bonded_neighbours_Å": {"Al143": "F150 1.73, O127 1.85, O153 1.89, O121 1.90, O125 1.95, O168 1.96"}, "bonds_that_tie_it_to_the_surface_Å": {"Al143": [1.73, 1.85, 1.9, 1.95]}, "ligands'_bonds_to_metal_atoms_Å": ["acnac: O153–Al140 1.96, O153–Al143 1.89, N159–Al140 1.90", "acnac: O168–Al143 1.96, O168–Al144 1.95, N174–Al144 1.89"], "rise_from_its_starting_place_Å": -0.01, "bader_charges_e": {"Al143": 2.61, "O153": -1.45, "N159": -1.45, "O168": -1.43, "N174": -1.47, "sum over the ligands": -1.65}, "gap_eV": {"r²SCAN+rVV10": 3.73, "HSE06-D3(BJ)": 4.59}, "dipole_e_Å": 2.96}, {"state": "the surface with 3 acnac on its Al atom and 3 F fewer", "formula": "Al₅₆C₁₅H₂₄N₃O₇₃F₂₅", "other_starts_relaxed_by_dft_lie_higher_by_eV": [0.41, 0.79, 3.59, 3.61, 3.8, 3.82], "bonded_neighbours_Å": {"Al143": "O127 1.87, O182 1.87, O121 1.90, O167 1.92, O125 1.93, O152 1.93"}, "bonds_that_tie_it_to_the_surface_Å": {"Al143": [1.87, 1.9, 1.93]}, "ligands'_bonds_to_metal_atoms_Å": ["acnac: O152–Al140 1.92, O152–Al143 1.93, N158–Al140 1.93", "acnac: O167–Al143 1.92, O167–Al144 2.03, N173–Al144 1.95", "acnac: O182–Al142 2.12, O182–Al143 1.87, N188–Al142 1.93"], "rise_from_its_starting_place_Å": 0.05, "bader_charges_e": {"Al143": 2.6, "O152": -1.45, "N158": -1.46, "O167": -1.43, "N173": -1.39, "O182": -1.42, "N188": -1.43, "sum over the ligands": -2.53}, "gap_eV": {"r²SCAN+rVV10": 3.26, "HSE06-D3(BJ)": 4.14}, "band_edges_from_the_vacuum_eV": {"r²SCAN+rVV10": {"highest_filled": -5.47, "lowest_empty": -2.21}, "HSE06-D3(BJ)": {"highest_filled": -5.95, "lowest_empty": -1.81}}, "dipole_e_Å": 3.3, "positions_Å": "O121 10.46 3.55 14.94; O125 9.65 1.09 14.90; O127 12.15 1.56 14.92; Al140 8.83 4.09 15.62; Al142 9.89 -0.67 15.53; Al143 10.80 2.08 16.09; Al144 13.72 1.97 16.00; O152 9.24 2.80 16.99; C153 8.26 2.51 17.85; C154 7.95 1.09 18.12; C155 7.53 3.51 18.43; C156 7.65 4.90 18.11; C157 6.99 5.90 18.99; N158 8.29 5.27 17.03; H159 7.73 0.59 17.18; H160 8.78 0.55 18.59; H161 7.08 1.01 18.77; H162 6.79 3.23 19.17; H163 5.91 5.83 18.80; H164 7.17 5.68 20.04; H165 7.30 6.92 18.74; H166 8.29 6.29 16.92; O167 12.25 2.98 16.96; C168 12.40 3.98 17.83; C169 11.20 4.80 18.15; C170 13.58 4.28 18.44; C171 14.83 3.65 18.20; C172 15.95 3.92 19.15; N173 14.98 2.85 17.20; H174 10.39 4.19 18.57; H175 11.45 5.60 18.84; H176 10.82 5.26 17.24; H177 13.56 5.09 19.16; H178 15.75 3.39 20.09; H179 16.90 3.58 18.75; H180 16.02 4.98 19.38; H181 15.91 2.47 17.10; O182 10.74 0.49 17.08; C183 11.09 0.14 18.31; C184 11.73 1.15 19.19; C185 10.78 -1.09 18.83; C186 9.90 -2.02 18.22; C187 9.41 -3.16 19.05; N188 9.46 -1.85 17.00; H189 11.82 0.76 20.20; H190 12.72 1.41 18.81; H191 11.13 2.06 19.23; H192 11.10 -1.30 19.84; H193 8.79 -2.77 19.86; H194 8.82 -3.85 18.45; H195 10.25 -3.68 19.50; H196 8.77 -2.54 16.75"}, {"state": "Hacnac", "formula": "C₅H₉NO", "bonded_neighbours_Å": {"H1": "N8 1.02"}, "bader_charges_e": {"H1": 0.51, "O2": -1.21, "N8": -1.28}}, {"state": "HF", "formula": "HF", "bonded_neighbours_Å": {"H1": "F2 0.92"}, "bader_charges_e": {"H1": 0.72, "F2": -0.72}}, {"state": "the surface without its Al atom and 3 F", "formula": "Al₅₅O₇₀F₂₅", "other_starts_relaxed_by_dft_lie_higher_by_eV": [0.55, 0.56, 0.66, 0.76, 0.76, 0.93], "bonded_neighbours_Å": {"O125": "Al143 1.69, Al119 1.81, Al106 1.92", "O127": "Al144 1.74, Al113 1.78, Al106 1.87", "O121": "Al141 1.74, Al117 1.78, Al106 1.86", "Al141": "F147 1.64, F134 1.88, O133 1.74, O121 1.74", "Al143": "O125 1.69, O120 1.70, O129 1.71", "F148": "Al144 1.64", "Al119": "O133 1.77, O125 1.81, O88 1.90, O101 1.94, O98 2.00, F136 1.81", "F136": "Al119 1.81, Al110 1.83"}, "gap_eV": {"r²SCAN+rVV10": 5.66, "HSE06-D3(BJ)": 6.65}, "dipole_e_Å": 0.97, "positions_Å": "Al119 8.04 1.61 13.92; O121 10.47 3.60 14.77; O125 9.54 1.13 14.81; O127 12.18 1.55 14.78; F136 6.96 0.37 14.67; Al141 8.96 3.99 15.53; Al143 9.84 -0.53 15.00; F148 13.44 2.67 17.14"}, {"state": "Al(acnac)₃", "formula": "AlC₁₅H₂₄N₃O₃", "other_starts_relaxed_by_dft_lie_higher_by_eV": [0.06], "bonded_neighbours_Å": {"Al1": "O2 1.88, O32 1.88, O17 1.90, N38 1.97, N8 1.98, N23 1.99"}, "bader_charges_e": {"Al1": 2.59, "O2": -1.34, "N8": -1.38, "O17": -1.34, "N23": -1.38, "O32": -1.35, "N38": -1.38}, "homo_lumo_gap_eV": {"r²SCAN+rVV10": 3.39, "HSE06-D3(BJ)": 4.18}, "positions_Å": "Al1 9.86 10.16 11.06; O2 9.74 11.06 9.42; C3 9.41 10.64 8.26; C4 9.66 11.60 7.13; C5 8.83 9.40 8.00; C6 8.50 8.49 9.02; C7 7.75 7.25 8.62; N8 8.79 8.70 10.28; H9 9.34 11.21 6.17; H10 9.14 12.54 7.34; H11 10.73 11.83 7.09; H12 8.58 9.15 6.98; H13 8.22 6.77 7.76; H14 7.69 6.53 9.44; H15 6.73 7.51 8.32; H16 8.46 7.96 10.89; O17 11.48 9.35 10.50; C18 12.00 8.23 10.86; C19 13.07 7.70 9.96; C20 11.64 7.54 12.01; C21 10.72 8.03 12.96; C22 10.60 7.30 14.26; N23 10.00 9.10 12.74; H24 13.86 8.44 9.86; H25 13.50 6.77 10.32; H26 12.66 7.54 8.96; H27 12.17 6.62 12.24; H28 11.52 7.43 14.85; H29 9.76 7.65 14.85; H30 10.49 6.22 14.09; H31 9.40 9.36 13.52; O32 8.32 10.99 11.76; C33 8.13 12.21 12.10; C34 6.69 12.59 12.32; C35 9.13 13.14 12.29; C36 10.51 12.84 12.14; C37 11.49 13.94 12.44; N38 10.93 11.67 11.75; H39 6.14 12.43 11.39; H40 6.58 13.62 12.64; H41 6.25 11.93 13.07; H42 8.86 14.14 12.59; H43 11.31 14.36 13.43; H44 12.52 13.58 12.39; H45 11.37 14.75 11.72; H46 11.94 11.60 11.69"}, {"state": "AlF₃", "formula": "AlF₃", "bonded_neighbours_Å": {"Al1": "F4 1.63, F3 1.63, F2 1.63"}, "bader_charges_e": {"Al1": 2.6, "F4": -0.87}}]}, "notes_on_the_results": {"doubts": ["In the surface with 3 acnac on its Al atom and 3 F fewer the ligands come within 2.3 Å of their periodic images, so its energy is that of a crowded layer."]}, "run_times": ["r²SCAN+rVV10 relaxation in our DFT code, with the learned potential PET-MAD choosing the steps, 45 runs (150 to 196 atoms): 47 to 509 s each on 16 vCPUs (AMD EPYC, AMD EPYC 9755, Intel Xeon, Intel Xeon 6975P-C).", "r²SCAN+rVV10 single point in our DFT code, with a search for lower electronic states, 44 runs (150 to 196 atoms): 54 to 405 s each on 16 vCPUs (AMD EPYC, AMD EPYC 9755, Intel Xeon, Intel Xeon 6975P-C, Intel Xeon Platinum 8488C).", "search for low forms with the learned potential PET-MAD and D3(BJ), 15 runs (150 to 196 atoms): 1,154 to 7,473 s each on 16 vCPUs (AMD EPYC, Intel Xeon).", "search for low forms with the learned potential PET-MAD and D3(BJ), 2 runs (154 atoms): 2,964 to 3,187 s each on 32 vCPUs (AMD EPYC, Intel Xeon).", "rev-vdW-DF2 single point in our DFT code, with a search for lower electronic states, 5 runs (150 to 196 atoms): 95 to 190 s each on 16 vCPUs (AMD EPYC 9755, Intel Xeon).", "RPBE single point in our DFT code, with a search for lower electronic states, 5 runs (150 to 196 atoms): 55 to 121 s each on 16 vCPUs (AMD EPYC, AMD EPYC 9755, Intel Xeon).", "HSE06-D3(BJ) single point in our DFT code, with a search for lower electronic states, 5 runs (150 to 196 atoms): 13 to 21 s each on one H100.", "ωB97M-V single point in our DFT code, with a search for lower electronic states, 5 runs (150 to 196 atoms): 32 to 49 s each on one H100.", "search for a molecule's low forms with the learned potential OrbMol-v2, 4 runs (2 to 46 atoms): 16 to 513 s each on 8 vCPUs (AMD EPYC, Intel Xeon).", "r²SCAN+rVV10 relaxation of a molecule in our DFT code, with the learned potential OrbMol-v2 choosing the steps, 5 runs (2 to 46 atoms): 12 to 288 s each on 16 vCPUs (AMD EPYC, Intel Xeon).", "r²SCAN+rVV10 single point of a molecule in our DFT code, with a search for lower electronic states, 3 runs (2 to 16 atoms): 29 to 53 s each on 8 vCPUs (AMD EPYC).", "rev-vdW-DF2 single point of a molecule in our DFT code, with a search for lower electronic states, 3 runs (2 to 16 atoms): 18 to 33 s each on 8 vCPUs (AMD EPYC).", "RPBE single point of a molecule in our DFT code, with a search for lower electronic states, 3 runs (2 to 16 atoms): 9 to 18 s each on 8 vCPUs (AMD EPYC).", "HSE06-D3(BJ) single point of a molecule in our DFT code, with a search for lower electronic states (16 atoms): 19 s on one H200.", "ωB97M-V single point of a molecule in our DFT code, with a search for lower electronic states (16 atoms): 20 s on one H200.", "HSE06-D3(BJ) single point of a molecule in our DFT code, with a search for lower electronic states, 2 runs (2 to 4 atoms): 19 to 20 s each on 8 vCPUs (AMD EPYC).", "ωB97M-V single point of a molecule in our DFT code, with a search for lower electronic states, 2 runs (2 to 4 atoms): 63 to 66 s each on 8 vCPUs (AMD EPYC).", "r²SCAN+rVV10 single point of a molecule in our DFT code, with a search for lower electronic states, 2 runs (46 atoms): 112 to 119 s each on 16 vCPUs (AMD EPYC, Intel Xeon).", "rev-vdW-DF2 single point of a molecule in our DFT code, with a search for lower electronic states (46 atoms): 40 s on 16 vCPUs (AMD EPYC).", "RPBE single point of a molecule in our DFT code, with a search for lower electronic states (46 atoms): 40 s on 16 vCPUs (Intel Xeon).", "HSE06-D3(BJ) single point of a molecule in our DFT code, with a search for lower electronic states (46 atoms): 141 s on 16 vCPUs (AMD EPYC).", "a run of our DFT code that needed more memory (46 atoms): 83 s on 16 vCPUs (Intel Xeon).", "ωB97M-V single point of a molecule in our DFT code, with a search for lower electronic states (46 atoms): 487 s on 32 vCPUs (AMD EPYC 9755)."]}